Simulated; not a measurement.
{"formula": "SrICl", "space_group": "P2_1/m", "property": "relaxed structure and formation energy", "method": {"name": "r²SCAN+rVV10", "program": "dft"}, "notes": ["A learned potential took the relaxation's first steps, and DFT finished it. No distortion of lower symmetry was looked for, except any that an order of spins or orbitals brings, so the crystal may be unstable against one.", "The values with spin–orbit coupling rest on a further run, with no atom moved. All the others leave it out.", "The hull is built from a list of measured and predicted phases of these elements, in the same method. Most of those were relaxed by a learned potential and then loosely by DFT, which in a few left the potential's cell as it was.", "The formation energy is relative to fcc Sr (ferromagnetic in r²SCAN+rVV10, unlike the real metal; the moments lower that metal by about 8 meV per Sr atom), solid I₂ and Cl₂ molecules.", "The gap of a halide in r²SCAN+rVV10 is typically 25 to 35% too narrow, by our tests.", "With spin–orbit coupling a gap in r²SCAN+rVV10 is usually too narrow, so it needn't be nearer the real one than the gap without."], "values": {"formation_energy_eV_per_atom": -2.408, "energy_above_hull_meV_per_atom": 64, "cohesive_energy_eV_per_atom": 3.98, "band_gap_eV": 4.86, "gap_is_direct": false, "least_direct_gap_eV": 4.89, "density_g_per_cm3": 3.74, "volume_Å3_per_atom": 37.02, "magnetic_order": "none", "formation_energy_with_spin_orbit_eV_per_atom": -2.398, "band_gap_with_spin_orbit_eV": 4.59, "least_direct_gap_with_spin_orbit_eV": 4.61, "dimensions_of_bonding": 3, "is_polar": false, "nearest_neighbours_Å": {"Sr–Cl": 2.88, "Sr–I": 3.38}, "neighbours": {"Sr": "3 Cl (2 at 2.88 and 1 at 2.93 Å) and 4 I (2 at 3.38 and 2 at 3.40 Å)", "I": "4 Sr (2 at 3.38 and 2 at 3.40 Å)", "Cl": "3 Sr (2 at 2.88 and 1 at 2.93 Å)"}, "lowest_mixture_of_other_formulas": [{"formula": "SrI2", "space_group": "Pnma", "share_of_atoms": 0.5, "formation_energy_eV_per_atom": -1.944, "structure_is_from": "the Materials Project"}, {"formula": "SrCl2", "space_group": "Pnma", "share_of_atoms": 0.5, "formation_energy_eV_per_atom": -2.932, "structure_is_by_analogy": true}], "energy_above_that_mixture_meV_per_atom": 30}, "measured": ["Measured on SrClI (phase not stated): density 4.1 g/cm³ (Eu2+-doped)."], "structure": {"cell": {"a": 6.396, "b": 4.68, "c": 7.85, "beta": 109.06}, "sites": [["Sr", "2e", 0.1579, 0.25, 0.2605], ["I", "2e", 0.7172, 0.25, 0.4078], ["Cl", "2e", 0.776, 0.25, 0.9299]], "relaxed_in": "r²SCAN+rVV10", "before_relaxation": {"source": "a calculated one from the Alexandria database", "space_group": "P2_1/m", "cell": {"a": 6.484, "b": 4.799, "c": 7.988, "beta": 109.08}, "sites": [["Sr", "2e", 0.1584, 0.25, 0.2596], ["I", "2e", 0.7201, 0.25, 0.4122], ["Cl", "2e", 0.7847, 0.25, 0.9267]]}}, "notes_on_the_results": {"notes": ["Through its 4 I and 3 Cl, Sr shares edges with 8 Sr, and corners with 2 Sr.", "The crystal lies 64 meV per atom above another structure of this formula, one from the Materials Project in space group Pnma. That structure has a formation energy of −2.472 eV per atom and 30.6 Å³ per atom, and is listed with 12 atoms in its primitive cell. On its own mesh of k-points, that structure's gap is 4.2 eV in r²SCAN+rVV10.", "The SrCl₂ in the mixture lies 9 meV per atom below a measured form, which is in space group Fm-3m (COD 1541509).", "The relaxed crystal is itself among the listed phases, one from Alexandria.", "No moments survive from a start with parallel spins.", "The band gap is indirect, from the zone-boundary point k = (0, 0, 0.5) to Γ. The least direct gap lies at Γ. Here k is in the reciprocal axes of the conventional cell."], "on_the_method": {"known_error": "On compounds with a large volume per atom in our tests, it missed measured formation enthalpies by 0.06 eV per atom and volumes by 1.7% on average. Its competing phases and elements may have used any of our builds. Put on one zero, their energies agreed within 0.13 meV per atom in nine of ten, but about one magnetic run in fifty ended in another state."}}, "run_times": {"relaxation_and_ground_state": ["The learned potential PET-MAD, first guess at the structure, which DFT may not use (6 atoms): 14 s on 4 vCPUs (AMD EPYC).", "r²SCAN+rVV10 single point, 2 runs (6 atoms, 36 k-points): 6 s and 11 s (spin-polarised) on 4 vCPUs (Intel Xeon).", "r²SCAN+rVV10 relaxation (6 atoms, 36 k-points, 6 steps): 14 s on 4 vCPUs (Intel Xeon).", "r²SCAN+rVV10 relaxation (6 atoms, 160 k-points, 2 steps): 8 s on 16 vCPUs (Intel Xeon).", "r²SCAN+rVV10 single point with band energies, 2 runs (6 atoms, 40 k-points): 10 s (bands at 98 k-points) and 15 s (bands at 29 k-points) on 4 vCPUs (Intel Xeon).", "r²SCAN+rVV10+SOC single point with band energies, 2 runs (6 atoms, 36 k-points): 5 s (with a search for the band edges over many further k-points) and 7 s (bands at 13 k-points) on 16 vCPUs (Intel Xeon).", "Together these used 10 vCPU-minutes."]}}